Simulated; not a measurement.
{"formula": "YBi(PO4)2", "space_group": "I-4m2", "property": "Raman spectrum", "method": {"name": "harmonic modes at Γ, from force constants, Born charges and Raman tensors by perturbation theory in r²SCAN, with Placzek's formula for a powder's areas at 532 nm and 300 K, off resonance", "program": "The DFT code, with our own scripts for the modes, their symmetries and their areas", "known_error": "In our tests on 40 insulators, half of 110 measured Raman lines were met within 1.4%, and nine in ten within 7%; the line of largest area was the one that is measured strongest in 8 of 10 crystals (whose spectra we took from memory), and no efficiency was set against a measured one."}, "notes": ["Strongest means of largest area. Widths aren't calculated, and a narrow line may stand taller.", "Only a few kinds of bond are examined in naming a mode's motion, so it may also stretch others.", "The vibrations are calculated without spin–orbit coupling, which can shift them with such heavy atoms.", "Stability away from Γ wasn't calculated.", "The remaining notes are on the crystal's structure and ground state.", "With spin–orbit coupling a gap in r²SCAN is usually too narrow, so it needn't be nearer the real one than the gap without."], "values": {"lines_allowed_by_symmetry": 22, "strongest_line_cm-1": 979, "strongest_line_percent_of_area": 24, "strongest_line_efficiency_1e-9_per_cm_per_sr": 50, "total_efficiency_1e-9_per_cm_per_sr": 210, "lines": [{"frequency_cm-1": 119, "symmetry": "B2", "area_percent_of_strongest": 27, "kinetic_energy_and_motion": "Bi 51%, Y 31%"}, {"frequency_cm-1": 123, "symmetry": "E", "area_percent_of_strongest": 11, "kinetic_energy_and_motion": "Bi 47%, O 24%, Y 17%"}, {"frequency_cm-1": 143, "symmetry": "E", "area_percent_of_strongest": 2, "kinetic_energy_and_motion": "O 74%"}, {"frequency_cm-1": 199, "symmetry": "E", "area_percent_of_strongest": "<1", "kinetic_energy_and_motion": "Y 60%, O 33%"}, {"frequency_cm-1": 233, "symmetry": "B2", "area_percent_of_strongest": "<1", "kinetic_energy_and_motion": "O 63%, Y 17%, P 16%; shifts PO₄ groups"}, {"frequency_cm-1": 268, "symmetry": "E", "area_percent_of_strongest": 38, "kinetic_energy_and_motion": "O 84%; turns PO₄ groups"}, {"frequency_cm-1": 279, "symmetry": "B2", "area_percent_of_strongest": 6, "kinetic_energy_and_motion": "O 53%, Y 32%; shifts PO₄ groups"}, {"frequency_cm-1": 298, "symmetry": "E", "area_percent_of_strongest": 8, "kinetic_energy_and_motion": "O 91%; turns PO₄ groups"}, {"frequency_cm-1": 316, "symmetry": "B1", "area_percent_of_strongest": 4, "kinetic_energy_and_motion": "O 100%; bends PO₄ groups"}, {"frequency_cm-1": 396, "symmetry": "B1", "area_percent_of_strongest": "<1", "kinetic_energy_and_motion": "O 100%; bends PO₄ groups"}, {"frequency_cm-1": 477, "symmetry": "A1", "area_percent_of_strongest": 30, "kinetic_energy_and_motion": "O 100%; bends PO₄ groups"}, {"frequency_cm-1": 506, "symmetry": "E", "area_percent_of_strongest": "<1", "kinetic_energy_and_motion": "O 74%, P 26%; bends PO₄ groups"}, {"frequency_cm-1": 535, "symmetry": "A1", "area_percent_of_strongest": 53, "kinetic_energy_and_motion": "O 100%; bends PO₄ groups"}, {"frequency_cm-1": 555, "symmetry": "E", "area_percent_of_strongest": 8, "kinetic_energy_and_motion": "O 80%, P 19%; bends PO₄ groups"}, {"frequency_cm-1": 594, "symmetry": "B2", "area_percent_of_strongest": 2, "kinetic_energy_and_motion": "O 63%, P 36%; bends PO₄ groups"}, {"frequency_cm-1": 631, "symmetry": "B2", "area_percent_of_strongest": 19, "kinetic_energy_and_motion": "O 68%, P 31%; bends PO₄ groups"}, {"frequency_cm-1": 959, "symmetry": "A1", "area_percent_of_strongest": 27, "kinetic_energy_and_motion": "O 100%; stretches P–O symmetrically"}, {"frequency_cm-1": 961, "symmetry": "E", "area_percent_of_strongest": 9, "kinetic_energy_and_motion": "O 56%, P 44%; stretches P–O antisymmetrically"}, {"frequency_cm-1": 979, "symmetry": "A1", "area_percent_of_strongest": 100, "kinetic_energy_and_motion": "O 100%; stretches P–O symmetrically"}, {"frequency_cm-1": 981, "symmetry": "E", "area_percent_of_strongest": 4, "kinetic_energy_and_motion": "O 57%, P 43%; stretches P–O antisymmetrically"}, {"frequency_cm-1": 1010, "symmetry": "B2", "area_percent_of_strongest": 17, "kinetic_energy_and_motion": "O 56%, P 44%; stretches P–O antisymmetrically"}, {"frequency_cm-1": 1055, "symmetry": "B2", "area_percent_of_strongest": 58, "kinetic_energy_and_motion": "O 58%, P 42%; stretches P–O antisymmetrically"}], "optical_modes_by_where_symmetry_allows_them": {"Raman": "4A1 + 2B1", "Raman and infrared": "7B2 + 9E", "neither Raman nor infrared": "2A2"}, "mean_electronic_permittivity": 3.51}, "structure": {"cell": {"a": 7.015, "c": 6.11}, "sites": [["Y", "2a", 0, 0, 0], ["Bi", "2c", 0, 0.5, 0.25], ["P", "2b", 0, 0, 0.5], ["P", "2d", 0, 0.5, 0.75], ["O", "8i", 0.1696, 0, 0.6606], ["O", "8i", 0.3247, 0, 0.0966]], "relaxed_in": "r²SCAN", "starting_structure": "a calculated one, made by putting other elements into a structure from the Materials Project or the Crystallography Open Database and relaxing it with the learned potential PET-OMat"}, "ground_state": {"method": "r²SCAN", "program": "dft", "energy_above_hull_meV_per_atom": 22, "magnetic_order": "none"}, "notes_on_the_results": {"notes": ["In the vibration at 979 cm⁻¹, with the largest move of an atom taken as 0.1 Å, the first-order changes of length include +0.03 to +0.10 Å for P–O (1.54 to 1.55 Å long), −0.03 to −0.01 Å for Y–O (2.35 to 2.39 Å long, and changing most at 2.35) and −0.09 to −0.01 Å for Bi–O (2.38 to 2.45 Å long, and changing most at 2.38).", "For the three strongest lines, the sites with at least 15% of the kinetic energy are: O1 (89%) in the A1 line at 979 cm⁻¹; O1 (57%) and P1 (42%) in the B2 line at 1055 cm⁻¹; O1 (58%) and O2 (42%) in the A1 line at 535 cm⁻¹. An element's sites are numbered in the structure's order.", "Polar modes are given at their transverse frequencies, with only the Raman area that is scattered within about 15 cm⁻¹ of those. Their longitudinal and oblique waves scatter at other frequencies, up to 1167 cm⁻¹, and are left out of the lines, the total and the shares.", "The remaining notes are on the crystal's structure and ground state.", "Without spin–orbit coupling, a wide gap in r²SCAN of an oxide of Bi is typically within about 10% of the measured edge of absorption."]}, "run_times": {"this_property": ["r²SCAN DFPT Γ-point phonons, permittivity and Born charges with their ground state (12 atoms, 4×4×4 k-mesh, further k-points of its own for the field's response): 21 s on 16 vCPUs (AMD EPYC).", "r²SCAN DFPT Raman tensors and χ⁽²⁾ with their ground state (12 atoms, 3×3×3 k-mesh, 4×4×4 k-mesh for the density and further k-points of its own for the field's response): 28 s on 16 vCPUs (Intel Xeon).", "Together these used 13 vCPU-minutes."]}}